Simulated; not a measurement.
{"formula": "HfS2", "space_group": "P-3m1", "property": "Seebeck coefficient against doping and temperature", "of": {"carriers": "electrons"}, "method": {"name": "Boltzmann equation at a constant relaxation time, on HSE06's bands with spin–orbit coupling, as our own script fitted them to its levels and r²SCAN's", "program": "The DFT code and BoltzTraP2 26.3.1"}, "notes": ["BoltzTraP2 interpolated the bands from 400 k-points that symmetry leaves distinct, and misses further points near the edges by about 2 meV.", "Each mass is that of one parabolic band with as many electrons and the same conductivity or Seebeck coefficient.", "The values without an axis are for grains of all orientations side by side.", "While one sign of carrier conducts, the coefficient depends on how the relaxation time changes with energy, and not on its length. The second set of values has scattering in proportion to the density of states, which in doped crystals missed measurements by more, nearly always falling short, and sometimes had the wrong sign.", "Doping only moves the Fermi level in the static crystal's bands, which is crude at 10²¹ per cm³. Phonon drag and polarons are left out, and whether the crystal can be so doped or so heated isn't calculated.", "The remaining notes are on the crystal's structure and ground state.", "A crystal with this formula and space group has been made, but this one began from another, predicted structure, and needn't have the same arrangement of atoms.", "The gap in r²SCAN+rVV10 is typically 20 to 30% too narrow, by our tests."], "caution": "Some of these results are doubtful; see the notes after them.", "structure": {"cell": {"a": 3.63, "c": 5.88}, "sites": [["Hf", "1a", 0, 0, 0], ["S", "2d", "1/3", "2/3", 0.2446]], "relaxed_in": "r²SCAN+rVV10", "starting_structure": "a guess, made by putting other elements into another crystal's structure, and relaxing or resizing it with learned potentials"}, "values": {"net_doping_per_cm3": [1e+18, 1e+19, 1e+20, 1e+21], "seebeck_coefficient_microvolt_per_K": {"300 K": [-605, -408, -220, -84], "600 K": [-708, -510, -315, -138], "900 K": [-758, -560, -363, -174]}, "seebeck_coefficient_with_scattering_by_density_of_states_microvolt_per_K": {"300 K": [-538, -342, -159, -56], "600 K": [-646, -448, -256, -108], "900 K": [-711, -513, -318, -147]}, "seebeck_coefficient_by_axis_microvolt_per_K": {"a": {"300 K": [-608, -410, -223, -86], "600 K": [-711, -513, -318, -139], "900 K": [-761, -563, -365, -175]}, "c": {"300 K": [-570, -373, -182, -31], "600 K": [-646, -448, -252, -74], "900 K": [-690, -492, -295, -109]}}, "conductivity_over_relaxation_time_1e18_per_ohm_m_s": {"300 K": [0.045, 0.45, 4.4, 43], "600 K": [0.043, 0.43, 4.3, 42], "900 K": [0.042, 0.42, 4.2, 41]}, "conductivity_over_relaxation_time_by_axis_1e18_per_ohm_m_s": {"a": {"300 K": [0.062, 0.62, 6.2, 62], "600 K": [0.061, 0.61, 6.1, 61], "900 K": [0.06, 0.6, 6.0, 59]}, "c": {"300 K": [0.0098, 0.097, 0.89, 4.4], "600 K": [0.0063, 0.063, 0.6, 3.7], "900 K": [0.0045, 0.045, 0.43, 3.1]}}, "undoped_seebeck_coefficient_microvolt_per_K": {"900 K": -179}, "undoped_seebeck_coefficient_with_scattering_by_density_of_states_microvolt_per_K": {"900 K": 187}, "undoped_seebeck_coefficient_by_axis_microvolt_per_K": {"a": {"900 K": -648}, "c": {"900 K": 991}}, "undoped_conductivity_over_relaxation_time_1e18_per_ohm_m_s": {"900 K": 0.00023}, "undoped_conductivity_over_relaxation_time_by_axis_1e18_per_ohm_m_s": {"a": {"900 K": 0.00024}, "c": {"900 K": 0.0002}}, "undoped_carriers_of_each_sign_per_cm3": {"900 K": 3100000000000000.0}, "fermi_level_above_the_conduction_band_bottom_eV": {"300 K": [-0.11, -0.05, 0.02, 0.14], "600 K": [-0.29, -0.17, -0.04, 0.12], "900 K": [-0.48, -0.31, -0.12, 0.09]}, "conductivity_mass_in_electron_masses": {"300 K": [0.63, 0.63, 0.64, 0.66], "600 K": [0.66, 0.66, 0.66, 0.68], "900 K": [0.68, 0.68, 0.68, 0.69]}, "seebeck_mass_in_electron_masses": {"300 K": [2.4, 2.4, 2.5, 2.9], "600 K": [2.6, 2.6, 2.7, 2.7], "900 K": [2.6, 2.6, 2.6, 2.5]}, "highest_power_factor_over_relaxation_time_1e10_W_per_m_K2_s": {"300 K": 31, "600 K": 79, "900 K": 120}, "doping_at_that_power_factor_per_cm3": {"300 K": 7e+20, "600 K": 9e+20, "900 K": 1e+21}, "seebeck_coefficient_at_that_power_factor_microvolt_per_K": {"300 K": -99, "600 K": -146, "900 K": -174}, "with_a_coefficient_of_at_least_100_microvolt_per_K": {"highest_power_factor_over_relaxation_time_1e10_W_per_m_K2_s": {"300 K": 31}, "doping_at_that_power_factor_per_cm3": {"300 K": 7e+20}, "seebeck_coefficient_at_that_power_factor_microvolt_per_K": {"300 K": -100}}, "gap_of_these_bands_eV": 1.84}, "ground_state": {"method": "r²SCAN+rVV10", "program": "dft", "energy_above_hull_meV_per_atom": 0, "magnetic_order": "none"}, "notes_on_the_results": {"notes": ["The bands are r²SCAN's, corrected by a fit to HSE06's own levels at 72 k-points. Near the edges the fit misses a point that is left out of it by about 3 meV, on average.", "The bands have a gap of 1.84 eV, against a gap of 1.34 eV in r²SCAN with spin–orbit coupling.", "Within 0.3 eV of their bottom, the conduction bands have minima at L (3 valleys). Valleys with a barrier of under 15 meV between them count as one.", "The undoped values hang on the gap, and the coefficient above all on the assumption that electrons and holes have the same relaxation time. At 900 K the two sets disagree even in its sign, so the bands alone don't settle it. At 900 K they hold only for a perfect crystal, since a real one's defects can outnumber so few carriers. At 900 K the coefficient can be tens of μV/K off, since the sums count no state over 18 kT from the Fermi level. At 300 and 600 K the gap is too wide for the sums to give them.", "The highest power factor is sought among the dopings of 10¹⁷ to 10²¹ per cm³ that give the coefficient the carriers' own sign, and leave the Fermi level within 0.5 eV of the gap. At 900 K it is still rising at one of those limits. At 300 K its coefficient is under 100 μV/K in size, so the carriers' own conduction of heat would leave a poor thermoelectric.", "The remaining notes are on the crystal's structure and ground state.", "The crystal's relaxation began in space group P-3m1 with 9 atoms in the primitive cell, and ended within 0.03 Å of a smaller cell in that group.", "Only estimates put some other structures of this formula higher, so one may still be lower. They rest on stored DFT results in the DFT code's r²SCAN, shifted by a fit to the scale of the DFT code's r²SCAN+rVV10. Only the shift depends on structures that a learned potential relaxed."], "on_the_method": {"known_error": "In our only tests with gaps over 1 eV in r²SCAN, on three oxides and TiCoSb, whose gaps reach 2.2 eV, it fell short of all 14 measured coefficients, typically by a third."}}, "run_times": {"this_property": ["r²SCAN single point, 2 runs (3 atoms): 4 s (196 k-points) and 5 s (700 k-points) on 4 vCPUs (AMD EPYC).", "r²SCAN single point with band energies, 2 runs (3 atoms, 196 k-points): 6 s (bands at 119 k-points) and 6 s (bands at 61 k-points) on 4 vCPUs (AMD EPYC).", "r²SCAN+SOC single point with band energies, 5 runs (3 atoms, 196 k-points): from 7 s (bands at 2 k-points) to 15 s (bands at 127 k-points) on 4 vCPUs (AMD EPYC), summing to 53 s.", "r²SCAN+SOC single point with band energies (3 atoms, 196 k-points, bands at 215 k-points): 8 s on 16 vCPUs (AMD EPYC).", "Gaussian-process model of a hybrid's correction to the bands, 3 runs: 2 s each on 4 vCPUs (AMD EPYC), summing to 6 s.", "HSE06+SOC single point with band energies, 2 runs (3 atoms, 144 k-points, light settings): 22 s (bands at 20 k-points) and 39 s (bands at 28 k-points) on 16 vCPUs (AMD EPYC).", "BoltzTraP2, band interpolation and Boltzmann transport (3 atoms, 5 bands, 400 irreducible k-points): 15 s on 4 vCPUs (AMD EPYC).", "BoltzTraP2, band interpolation and search for valleys (3 atoms, 5 bands, 400 irreducible k-points): 11 s on 4 vCPUs (AMD EPYC).", "Together these used 25 vCPU-minutes."]}}